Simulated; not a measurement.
{"step": "C2H5* → CH3* + CH2*", "face": "RuAl(110)", "about": "Part of a network of reactions for the thermal atomic layer deposition of RuAl on itself. The slab was cut from the crystal at rev-vdW-DF2's lattice (a = 2.993 Å), and is 6.3 Å thick, with its lowest 50% of atoms held and Al and Ru outermost. In rev-vdW-DF2 its surface energy is 42% above that of the lowest face that was tried, (100), at chemical potentials midway between those of the film's equilibria with its two neighbouring solids. In rev-vdW-DF2's tests of this slab with Cl, CO and an adatom, a finer k-mesh than the energies' moved an energy of adsorption by up to 0.007 eV (0.4%), a wider cell (where the site was the same) by 0.01 eV (0.6%), and more held layers by 0.05 eV (2.7%), where the percentages are of those energies' mean size. The clean slab has no moment in rev-vdW-DF2, but r²SCAN+rVV10 has a magnetic state that is 1 meV an atom lower, which isn't used.", "method": "Plane-wave PAW DFT in our DFT code. rev-vdW-DF2 made the structures and vibrations, from starts that learned potentials proposed, and r²SCAN+rVV10, optB88-vdW and RPBE are single points on those structures. optB88-vdW is close kin to rev-vdW-DF2, so their agreement shows little, and RPBE has no dispersion, so it binds large fragments too weakly. A star marks what is adsorbed. Each fragment is alone in its cell on a clean face, where a film that grows is crowded and rough. Energies are electronic, with no zero-point energy unless they say so. The slab is Al32Ru32, with its lowest 32 atoms held, in a cell of 1.01 nm² by 22.5 Å, with a dipole correction. Its k-mesh is 2×2 shifted for structures and 3×3 for energies, which are extrapolated from a Gaussian smearing of 0.2 eV. Each energy had a search for lower electronic states. rev-vdW-DF2's also tested for a magnet, and the other methods have spin only where it found one. Wavenumbers are with the slab held still, so by the reduced mass the stretch of a bond to one of its atoms is too low, by up to about half where that atom is much the lighter. Reactants and products are each at their lowest found, and apart, from runs that aren't among those timed here. Atoms count as bonded within 1.22 times the sum of their covalent radii plus 0.1 Å, and hollows of different stacking aren't told apart.", "search": "The learned potential PET-MAD began 18 scans and 40 guesses with the bonds half made, and refined the lowest, which it also tried at 24 other places. Another learned potential climbed from 32 copies of the lowest tops. DFT tried 1 of the lowest paths, and a lower one may exist. Moves between sites and conformers are taken to be faster than the step. One calculator jumped between all these structures, which is the likely cause of any warning on its trajectory's energy.", "known_errors": ["Against 15 barriers of small molecules on Ru, Rh, Ir and NiAl, derived from measurements (three are those of functionals that match molecular beams, one of them RPBE), the mean absolute error was 0.41 eV (46% of the mean size) in rev-vdW-DF2, 0.50 (55%) in r²SCAN+rVV10, 0.35 (39%) in optB88-vdW and 0.16 (18%) in RPBE. On average rev-vdW-DF2 put the 7 from the gas 0.56 eV (77%) too low, the 5 splittings on the surface 0.29 eV (31%) too low and the 3 recombinations 0.28 eV (22%) too high. In rev-vdW-DF2, 29 differences between them of over 0.2 eV (0.87 on average) were 58% off, and 86% had the right sign. So rev-vdW-DF2 missed our pass mark (0.2 eV and 25%, with differences under 50% off and 85% right in sign). RPBE met it. Trends between faces are barely tested. No measured case had a halogen, a precursor or a large ligand, or was on Mo or a silicide.", "A random 162 steps were searched again on PET-MAD alone, about three times as hard and from another seed. In rev-vdW-DF2 its top was over 0.1 eV lower (about 14% of a typical barrier) in 24, and that much higher in 11. Only 10 of the lower ones were converged saddles that lead to the products, and those were at most 0.5 eV lower.", "As a test of the program alone, VASP made r²SCAN+rVV10 single points on the same structures for 1099 steps of smaller fragments without spin. Its barriers differed from our DFT code's by a mean 0.004 eV (0.6% of their mean size), and by at most 0.03."], "outcome": "The top is a saddle that was converged on DFT's forces, with a negative curvature along its mode. DFT relaxations from its two sides gave the structures before and after it. Those could stop at 0.05 eV/Å, so either may be a shelf and no true minimum.", "top_above_the_reactants_eV": {"rev-vdW-DF2": 1.11, "r²SCAN+rVV10": 1.22, "optB88-vdW": 1.07, "RPBE": 1.11, "range": "0.15 eV, 13% of their mean size (0.15 eV without RPBE)"}, "reaction_energy_eV": {"rev-vdW-DF2": 0.11, "r²SCAN+rVV10": 0.05, "optB88-vdW": 0.12, "RPBE": 0.18, "range": "0.13 eV, 113% of their mean size (0.07 eV without RPBE)", "signs": "agree"}, "rates": {"about": "By transition-state theory, at kT/h over the highest in free energy of the top and the two sides, with no tunnelling, diffusion or count of equivalent paths. Where two fragments meet, a constant is per site, and is to be multiplied by both coverages. The adsorbate's atoms vibrate harmonically on a rigid slab, with imaginary modes and those under 50 cm⁻¹ raised to that, which understates the entropy of what is loosely bound.", "°C": [200, 300, 400], "forward": {"rev-vdW-DF2_zero_point_change_to_the_top_eV": -0.07, "rev-vdW-DF2_prefactor_over_the_top_at_300_°C_per_s": "2.1e+13", "log10_rate_constant_per_s": {"rev-vdW-DF2": [2.1, 4.2, 5.6], "r²SCAN+rVV10": [1.0, 3.2, 4.8], "optB88-vdW": [2.5, 4.5, 5.9], "RPBE": [2.2, 4.2, 5.6], "range": [1.5, 1.3, 1.1], "range_without_RPBE": [1.5, 1.3, 1.1]}}, "backward": {"rev-vdW-DF2_zero_point_change_to_the_top_eV": 0.06, "rev-vdW-DF2_prefactor_over_the_top_at_300_°C_per_s": "1.1e+13", "log10_rate_constant_per_s": {"rev-vdW-DF2": [1.7, 3.7, 5.1], "r²SCAN+rVV10": [-0.1, 2.2, 3.8], "optB88-vdW": [2.2, 4.1, 5.4], "RPBE": [2.5, 4.4, 5.7], "range": [2.6, 2.2, 1.9], "range_without_RPBE": [2.3, 1.9, 1.6]}}}, "in_rev-vdW-DF2": {"apart": {"C2H5*": "C to 1 Al and 2 Ru; H to 1 Ru (×2); C to 1 Ru", "CH2*": "C to 1 Al and 2 Ru", "CH3*": "C to 1 Al and 2 Ru"}, "along_the_path": {"before": {"eV_against_the_top_on_the_structures_mesh": -1.12, "parting_C1–C4_Å": 1.5, "bonded": "C to 1 Al and 2 Ru; H to 1 Ru (×2); C to 1 Ru"}, "top": {"eV_against_the_top_on_the_structures_mesh": 0.0, "parting_C1–C4_Å": 2.05, "bonded": "C to 1 Al and 2 Ru; C to 1 Ru"}, "after": {"eV_against_the_top_on_the_structures_mesh": -0.97, "parting_C1–C4_Å": 2.98, "bonded": "C to 1 Al and 2 Ru; C to 2 Ru; H to 1 Ru"}}, "at_the_top": {"bonds_to_the_slab_Å": {"C1–Ru(s)": [2.09, 2.2], "C1–Al(s)": [2.21], "C4–Ru(s)": [2.29]}, "own_bonds_Å": {"C1–H2": 1.11, "C1–H3": 1.12, "C4–H5": 1.09, "C4–H6": 1.09, "C4–H7": 1.11}, "bader_charge_e": -0.61, "bader_charges_e": {"C1": -0.56, "H2": 0.01, "H3": 0.04, "C4": -0.18, "H5": 0.02, "H6": 0.02, "H7": 0.03}, "work_function_eV": {"clean": 4.91, "with_it": 4.53}, "d_band_centre_of_the_bonded_atoms_when_clean_eV": -0.83, "largest_move_of_a_slab_atom_Å": 0.22, "wavenumbers_cm-1": "556i 87 173 193 250 330 457 552 631 788 809 1006 1148 1324 1369 1387 2737 2833 2861 3008 3076", "structure_Å": "C1 0.00 0.00 1.53; H2 -0.79 0.53 2.10; H3 0.94 0.20 2.10; C4 -0.38 -1.78 2.47; H5 0.57 -1.82 3.00; H6 -1.17 -1.32 3.07; H7 -0.70 -2.81 2.23; Al(s) -1.25 0.89 -0.06; Ru(s) 1.37 0.87 0.04; Ru(s) -0.31 -1.57 0.19"}}, "run_times": ["a search for a fragment's poses with the learned potential PET-MAD (71 atoms): 154 s on 16 vCPUs (AMD EPYC).", "a search for a step's saddles with the learned potential PET-MAD (71 atoms): 564 s on 16 vCPUs (AMD EPYC).", "rev-vdW-DF2 search for a saddle and its ends in our DFT code, with the learned potential PET-MAD choosing the steps (71 atoms): 254 s on 16 vCPUs (AMD EPYC).", "rev-vdW-DF2 relaxation of a slab in our DFT code (64 atoms): 22 s on 16 vCPUs (AMD EPYC).", "rev-vdW-DF2 single point on a slab in our DFT code, with a search for lower electronic states, 3 runs (64 to 71 atoms): 40 to 566 s each on 16 vCPUs (Intel Xeon).", "r²SCAN+rVV10 single point on a slab in our DFT code, with a search for lower electronic states, 2 runs (64 to 71 atoms): 60 to 172 s each on 16 vCPUs (AMD EPYC).", "optB88-vdW single point on a slab in our DFT code, with a search for lower electronic states, 2 runs (64 to 71 atoms): 36 to 61 s each on 16 vCPUs (AMD EPYC, Intel Xeon).", "RPBE single point on a slab in our DFT code, with a search for lower electronic states, 2 runs (64 to 71 atoms): 21 to 22 s each on 16 vCPUs (AMD EPYC, Intel Xeon).", "searches for saddles and their ends with a learned potential, and not DFT (71 atoms): 18 s on one shared H100.", "rev-vdW-DF2 force constants of an adsorbate by finite differences in our DFT code, 2 runs (71 atoms): 199 to 205 s each on 16 vCPUs (AMD EPYC, Intel Xeon)."]}